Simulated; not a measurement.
{"formula": "ScNiRhPd", "space_group": "Pmmm", "property": "Bader charges", "method": {"name": "r²SCAN, with Bader's analysis of the density", "program": "our DFT code", "known_error": "In our tests on over 100 crystals, our DFT code's and VASP's mean charges of an element differed by 0.01 e in the median, and by about 0.3 e at most, in perchlorates, where our DFT code's match a calculation with all the electrons."}, "notes": ["A Bader charge is not an oxidation state: in a salt it's usually smaller, and in an alloy it also counts how the atoms share the space.", "Our own script averages the atoms' charges, and gives any maximum of the density on a bond between two like atoms of a non-metal or metalloid to those atoms.", "Electrons between the atoms, as in an electride, count as an atom's unless the density has a maximum there.", "The remaining notes are on the crystal's structure and ground state.", "r²SCAN can give a metal moments that are too large, or that the real one lacks, and can choose the wrong order."], "values": {"mean_charges_e": {"Sc": 1.59, "Ni": -0.14, "Rh": -0.74, "Pd": -0.71}, "mean_basin_volumes_Å3": {"Sc": 9.4, "Ni": 12.9, "Rh": 17.8, "Pd": 17.4}}, "structure": {"cell": {"a": 3.703, "b": 3.891, "c": 4}, "sites": [["Sc", "1a", 0, 0, 0], ["Ni", "1g", 0, 0.5, 0.5], ["Rh", "1f", 0.5, 0.5, 0], ["Pd", "1d", 0.5, 0, 0.5]], "relaxed_in": "r²SCAN", "starting_structure": "a calculated one from the Alexandria database"}, "ground_state": {"method": "r²SCAN", "program": "our DFT code", "energy_above_hull_meV_per_atom": 60, "magnetic_order": "ferromagnetic"}, "run_times": {"this_property": ["Our DFT code, r²SCAN single point with Bader charges (4 atoms, 3,640 k-points, spin-polarised): 64 s on 16 vCPUs (AMD EPYC)."]}}